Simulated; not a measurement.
{"formula": "PdO2", "space_group": "P4_2/mnm", "property": "band gap", "method": {"name": "HSE06, without phonons or spin–orbit coupling", "program": "dft", "known_error": "We have no test on such crystals, and in our tests on nine compounds of Pd, Pt or Ir without moments, none an oxide, fluoride or chloride, HSE06 missed the measured gap by 0.3 eV on average, either way."}, "notes": ["HSE06's band edges were sought on its k-mesh, at points where the ground state's bands lie at or near their edges, and where its own levels pointed to a narrower gap. So a place that symmetry doesn't fix is usually taken from those bands, and is only rough.", "Coordinates of k are in the reciprocal axes of the conventional cell.", "The remaining notes are on the crystal's structure and ground state.", "A real form can lie above another if it is made at high pressure or temperature. DFT can also misrank two forms, as r²SCAN puts rutile above anatase, and hcp Co above bcc.", "Without a U, r²SCAN can turn an insulating oxide or halide with moments into a metal.", "r²SCAN can give a metal moments that are too large, or that the real one lacks, and can choose the wrong order."], "caution": "Some of these results are doubtful; see the notes after them.", "structure": {"cell": {"a": 4.523, "c": 3.137}, "sites": [["Pd", "2a", 0, 0, 0], ["O", "4f", 0.3081, 0.3081, 0]], "relaxed_in": "r²SCAN", "starting_structure": "a calculated one from the Materials Project"}, "values": {"band_gap_eV": 0.43, "gap_type": "indirect", "valence_top_at": "near k = (0.3, 0.1, 0.5)", "conduction_bottom_at": "Γ", "least_direct_gap_eV": 0.52, "least_direct_gap_at": "Γ"}, "ground_state": {"method": "r²SCAN", "program": "dft", "energy_above_hull_meV_per_atom": 47, "band_gap_eV": 0.0, "magnetic_order": "ferromagnetic", "kind_of_order_is_decided_in_this_method": false}, "notes_on_the_results": {"notes": ["HSE06 loses the moments that r²SCAN has, so its result is for a state without any.", "The remaining notes are on the crystal's structure and ground state.", "The crystal lies 47 meV per atom above another structure of this formula, one built by analogy with a form of PtO₂, in space group Pnnm.", "The magnetic order is undecided, since the lowest states are too close to rank with confidence."]}, "run_times": {"this_property": ["HSE06 single point with band energies, 2 runs (6 atoms, 250 k-points, spin-polarised): 46 s (bands at 3 k-points) and 2.7 min (bands at 12 k-points) on 16 vCPUs (Intel Xeon).", "PBEsol+U single point (6 atoms, 54 k-points, spin-polarised): 2 s on 4 vCPUs (AMD EPYC).", "HSE06 single point (6 atoms, 250 k-points, spin-polarised): 30 s on 16 vCPUs (AMD EPYC).", "Together these used 64 vCPU-minutes."]}}